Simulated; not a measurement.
{"title": "Hydrogen transfer between ligands, on α-cristobalite SiO₂(101) with 4.9 single silanols per nm²: first GaMe₃ binds at O–H and loses Me as CH₄; and in this step one grafted Me takes a hydrogen from another and leaves as CH₄", "sort": "hydrogen transfer between ligands", "process": "Steps of this sort occur in a precursor's thermal decomposition, as in chemical vapour deposition. These molecules and this surface are one of many combinations that were calculated for comparison, and need not be a working process.", "equation": "O–GaMe₂* → O–Ga(CH₂)* + CH₄", "notation": "A star marks what is bound to the surface. The atoms before a grafted atom count the surface's hydrogens that its ligands have taken, and it may be bonded to more. Me is methyl.", "surface": "α-cristobalite SiO₂(101) with 4.9 single silanols per nm², carrying the product of O–H* + GaMe₃ → O–GaMe₂* + CH₄. Its Ga atom is bonded to one O and one OH of the face's own", "molecules": ["GaMe₃, trimethylgallium (TMGa)", "CH₄, methane"], "series": [{"series": "on several surfaces: first GaMe₃ binds at X–H and loses Me as CH₄; and in this step one grafted Me takes a hydrogen from another and leaves as CH₄", "what_changes": "the surface", "here": "α-cristobalite SiO₂(101) with 4.9 single silanols per nm²"}, {"series": "on α-cristobalite SiO₂(101) with 4.9 single silanols per nm²: first MMe₃ binds at O–H and loses Me as CH₄; and in this step one grafted Me takes a hydrogen from another and leaves as CH₄", "what_changes": "the central atom M", "here": "Ga"}, {"series": "on α-cristobalite SiO₂(101) with 4.9 single silanols per nm²: first GaL₃ binds at O–H and loses L as HL; and in this step one grafted L takes a hydrogen from another and leaves as HL", "what_changes": "the ligand L", "here": "Me"}], "method": {"slab": "The slab was cut from the bulk crystal, with two sheets of tetrahedra. Its lowest layers are held at the bulk's places, and their cut bonds are capped with H. Its top was annealed with the learned potential PET-MAD-S 1.6, and r²SCAN+rVV10 then chose among several forms. The cell has r²SCAN+rVV10's own lattice constants. For this record DFT relaxed all but the 40 held atoms of the slab's 120 (GaSi₃₂C₂H₂₁O₆₄), in a periodic cell of 12.86 by 12.86 Å at 99° (1.63 nm²) that is 25 Å high.", "dft": "Plane-wave PAW DFT in our DFT code, with a cutoff of 540 eV (around which the plane waves fade out), the Γ point alone, Gaussian smearing of 0.01 eV and a dipole correction. Each gas is one molecule in a box, at the same cutoff. Structures were converged on r²SCAN+rVV10's own forces, to 0.03 eV/Å unless a doubt says otherwise, by our optimiser, in which a learned potential only chooses the next point. Each energy is then a single point with a search for lower electronic states, magnetic ones included. The values in HSE06-D3(BJ), rev-vdW-DF2, RPBE and ωB97M-V are such single points on r²SCAN+rVV10's structures, and not those methods' own minima or saddles. RPBE has no dispersion term, so can put a state that dispersion binds, as it does a large adsorbed molecule, far too high.", "search": "Paths were searched with the potential PET-MAD (PET-MAD-S 1.6, learned from r²SCAN without spin), with D3(BJ) added. From 2 choices of reacting atoms it relaxed 206 poses with the bonds half made, tried to climb from 18 of them to saddles, and drove the bonds from 20 other starts, and found 4 paths, repeats included. A second learned potential made 134 further searches for saddles. The path that is given began as the second potential's proposal. 6 of the lowest paths were then tried in DFT. The record gives one that runs downhill from the gas if there is one, and otherwise the lowest, preferring those without side reactions. Each saddle has a negative curvature in DFT, and was followed down on both sides. A lower path, or another reaction altogether, may exist.", "clusters": "A value “on a cluster” is the slab's in ωB97M-V, plus the named method's less ωB97M-V's on C2H15GaO3Si2, which is cut from each structure around the reacting atoms, with H on its 7 cut bonds. A gas is its own cluster. Those runs are our DFT code's, all-electron and scalar-relativistic, with the functionals in x2c-TZVPPall with added diffuse functions, and with no counterpoise correction. CCSD(T) is on restricted Hartree–Fock orbitals, with a frozen core and frozen natural orbitals, in x2c-TZVPPall, and MP2 adds the step to x2c-QZVPPall with diffuse functions, without extrapolating. Whatever the cluster leaves out, such as most of a molecule's binding by dispersion, stays the hybrid's. As a test of the cut, the change from r²SCAN+rVV10 to ωB97M-V in the barrier differs by 0.00 eV between cluster and slab, or 0% of that value.", "zero_point_terms": "They are harmonic, from the vibrations of 14 atoms at and around the reacting bonds, with all the others held. Each is for r²SCAN+rVV10's own states, and needn't suit a method whose value is between others.", "warnings": "The optimiser's points go through the program's interface for dynamics, which can warn of a trajectory's energy whenever the search jumps to an unrelated structure. A real change of electronic state at a given structure shows against its single point, and is then listed as a doubt."}, "known_errors": ["This sort of step hasn't been checked against measurements. Where 17 of our saddles' energies from the gas were set against experiments, mostly for small molecules on silicon and metals, r²SCAN+rVV10 was off by 0.38 eV on average (70% of their mean size), and too low in 16. On the same structures the error was 0.30 eV (55%) in rev-vdW-DF2, 0.28 eV (51%) in RPBE.", "In 97 random steps of this kind, searched with one potential, a second search with twice the tries found a path more than 0.1 eV lower, or one with no barrier, in 16, where barriers averaged 0.9 eV. Three slower ones hadn't ended, and neither search can find a mechanism that wasn't among its routes.", "On our structures, mostly of non-metals, VASP's single points repeated 133 of r²SCAN+rVV10's barriers to 0.008 eV on average (1% of their mean size), and 159 reaction energies to 0.012 eV (1%). A finer k-mesh moved such values by under 0.01 eV on average (under 1%), and by 0.17 eV at most.", "Energies are electronic ones, extrapolated to no smearing, with no zero-point, thermal or entropy terms and no spin–orbit coupling. They hold for this slab and coverage, and the slab's size wasn't varied for this case."], "doubts": ["Some of these results are doubtful; see the notes after them."], "reacting_bonds": {"site_and_mechanism": "from a CH₃ bonded to one Ga", "bonds_to_form": ["H115–C117"], "bonds_to_break": ["C113–H115", "Ga112–C117"]}, "outcome": "One saddle was found on the path.", "values": [{"quantity": "barrier", "definition": "The energy of the saddle less that of the surface before the step.", "eV": {"r²SCAN+rVV10": 3.71, "CCSD(T) on a cluster": 4.0, "HSE06-D3(BJ)": 3.77, "rev-vdW-DF2": 3.61, "RPBE": 3.55, "ωB97M-V": 3.99}, "agreement": "The slab's 4 methods with dispersion span 0.38 eV, or 10% of r²SCAN+rVV10's value.", "zero_point_term_to_add_eV": {"r²SCAN+rVV10": -0.2}}, {"quantity": "reverse barrier, with further reactions", "definition": "The energy of the saddle less that of the path's end. It isn't that of the equation as written, since other bonds have changed too (in the path's end, H109–C113 formed, and O105–H109 parted).", "eV": {"r²SCAN+rVV10": 4.16, "CCSD(T) on a cluster": 4.46, "HSE06-D3(BJ)": 4.19, "rev-vdW-DF2": 4.04, "RPBE": 4.06, "ωB97M-V": 4.42}, "agreement": "The slab's 4 methods with dispersion span 0.38 eV, or 9% of r²SCAN+rVV10's value.", "zero_point_term_to_add_eV": {"r²SCAN+rVV10": -0.17}}, {"quantity": "reaction energy, with further reactions", "definition": "The energy of the products apart less that of the surface before the step. It's negative where the step releases energy. The surface after was relaxed from this path's end, and may not be in its lowest form. It isn't that of the equation as written, since other bonds have changed too (in the surface after the step, H109–C113 formed, and O105–H109 parted).", "eV": {"r²SCAN+rVV10": -0.3, "CCSD(T) on a cluster": -0.31, "HSE06-D3(BJ)": -0.26, "rev-vdW-DF2": -0.31, "RPBE": -0.6, "ωB97M-V": -0.28}, "agreement": "The slab's 4 methods with dispersion agree on the sign, and span 0.05 eV, or 17% of r²SCAN+rVV10's value. RPBE, without dispersion, has the same sign as r²SCAN+rVV10.", "zero_point_term_to_add_eV": {"r²SCAN+rVV10": -0.05}}, {"quantity": "reaction energy before anything leaves, with further reactions", "definition": "The energy of the path's end less that of the surface before the step. It isn't that of the equation as written, since other bonds have changed too (in the path's end, H109–C113 formed, and O105–H109 parted).", "eV": {"r²SCAN+rVV10": -0.45, "CCSD(T) on a cluster": -0.46, "HSE06-D3(BJ)": -0.43, "rev-vdW-DF2": -0.44, "RPBE": -0.51, "ωB97M-V": -0.43}, "agreement": "The slab's 4 methods with dispersion agree on the sign, and span 0.02 eV, or 4% of r²SCAN+rVV10's value. RPBE, without dispersion, has the same sign as r²SCAN+rVV10.", "zero_point_term_to_add_eV": {"r²SCAN+rVV10": -0.03}}, {"quantity": "desorption energy of what leaves, with further reactions", "definition": "The energy of the products apart less that of the path's end. It includes the surface's relaxation afterwards, and no barrier to it was searched for. It isn't that of the equation as written, since other bonds have changed too (in the surface after the step, H109–C113 formed, and O105–H109 parted; in the path's end, H109–C113 formed, and O105–H109 parted).", "eV": {"r²SCAN+rVV10": 0.14, "CCSD(T) on a cluster": 0.15, "HSE06-D3(BJ)": 0.16, "rev-vdW-DF2": 0.13, "RPBE": -0.09, "ωB97M-V": 0.15}, "agreement": "The slab's 4 methods with dispersion agree on the sign, and span 0.03 eV, or 21% of r²SCAN+rVV10's value. RPBE, without dispersion, has the opposite sign to r²SCAN+rVV10.", "zero_point_term_to_add_eV": {"r²SCAN+rVV10": -0.03}}], "rate_constants": {"about": "log₁₀ of rates in s⁻¹ over one saddle at one site, by harmonic transition-state theory. Each takes its method's energies, and r²SCAN+rVV10's quantum vibrations of the atoms that the zero-point terms cover, with those under 50 cm⁻¹ raised to that. The spread is that of the methods with dispersion. It isn't the whole error, since tunnelling, other paths, anharmonic motion and the other atoms' entropy are left out. None is given where a barrier is too low for the theory, or from a molecule that the method binds by under 3kT. They haven't been checked against measurements, and aren't rates of growth or etching.", "tables": [{"of": "From the surface before the step over the saddle.", "rates": [{"celsius": 100, "log10_per_second": {"r²SCAN+rVV10": -34.8, "CCSD(T) on a cluster": -38.7, "HSE06-D3(BJ)": -35.5, "rev-vdW-DF2": -33.3, "RPBE": -32.6, "ωB97M-V": -38.6}, "spread_in_decades": 5.4}, {"celsius": 200, "log10_per_second": {"r²SCAN+rVV10": -24.7, "CCSD(T) on a cluster": -27.7, "HSE06-D3(BJ)": -25.2, "rev-vdW-DF2": -23.5, "RPBE": -22.9, "ωB97M-V": -27.6}, "spread_in_decades": 4.2}, {"celsius": 300, "log10_per_second": {"r²SCAN+rVV10": -18.1, "CCSD(T) on a cluster": -20.6, "HSE06-D3(BJ)": -18.5, "rev-vdW-DF2": -17.1, "RPBE": -16.6, "ωB97M-V": -20.5}, "spread_in_decades": 3.5}, {"celsius": 400, "log10_per_second": {"r²SCAN+rVV10": -13.4, "CCSD(T) on a cluster": -15.6, "HSE06-D3(BJ)": -13.8, "rev-vdW-DF2": -12.6, "RPBE": -12.2, "ωB97M-V": -15.5}, "spread_in_decades": 3.0}]}]}, "states": {"about": "All of these are r²SCAN+rVV10's, unless a key names another method. An atom's number is its place in the cell, and a bonded neighbour is any atom within about 1.3 times the sum of the covalent radii, which at a saddle can be a mere contact. Energies count from the surface before the step, with any arriving gas far away. An imaginary wavenumber is from DFT's curvature along a direction that the optimiser's model gave, so its size is a lower limit. Stiff vibrations are the harmonic ones above 1300 cm⁻¹, of the atoms around the reacting bonds alone. A slab's gap and edges are those of the whole thin slab at its k-points, surface states and underside included, so they aren't the material's own. Where a molecule has no bound empty level, its LUMO is a state of its box. The dipole is the whole cell's, and is positive where its positive end is on top.", "in_order": [{"state": "the surface before the step", "is": "a minimum", "energy_eV": 0.0, "lengths_Å": {"H115–C117": 3.71, "C113–H115": 1.09, "Ga112–C117": 1.94}, "bonded_neighbours_Å": {"Ga112": "O98 1.87, O104 2.23, C117 1.94, C113 1.95", "C113": "H115 1.09, H116 1.09, H114 1.09, Ga112 1.95", "H115": "C113 1.09", "C117": "H119 1.09, H120 1.09, H118 1.09, Ga112 1.94"}, "bader_charges_e": {"Ga112": 1.53, "C113": -0.42, "H115": 0.0, "C117": -0.41}, "gap_eV": {"r²SCAN+rVV10": 5.26, "HSE06-D3(BJ)": 6.06}, "band_edges_from_the_vacuum_eV": {"r²SCAN+rVV10": {"highest_filled": -6.74, "lowest_empty": -1.47}, "HSE06-D3(BJ)": {"highest_filled": -7.34, "lowest_empty": -1.29}}, "dipole_e_Å": 0.04}, {"state": "the path's start", "is": "a minimum", "energy_eV": 0.0, "lengths_Å": {"H115–C117": 3.71, "C113–H115": 1.09, "Ga112–C117": 1.94}}, {"state": "the saddle", "is": "a saddle", "energy_eV": 3.71, "lengths_Å": {"H115–C117": 1.37, "C113–H115": 1.63, "Ga112–C117": 2.26}, "angles_deg": {"C113–H115–C117": 153, "Ga112–C117–H115": 53}, "imaginary_wavenumber_per_cm": 1461, "bonded_neighbours_Å": {"Ga112": "O98 1.80, O104 2.13, H115 1.81, C113 1.88, C117 2.26", "C113": "H114 1.09, H116 1.09, Ga112 1.88", "H115": "C117 1.37, Ga112 1.81", "C117": "H118 1.09, H120 1.09, H119 1.10, H115 1.37, Ga112 2.26"}, "bader_charges_e": {"Ga112": 1.58, "C113": -0.74, "H115": 0.26, "C117": -0.41}, "gap_eV": {"r²SCAN+rVV10": 2.94, "HSE06-D3(BJ)": 3.61}, "dipole_e_Å": -0.2}, {"state": "the path's end", "is": "a minimum", "energy_eV": -0.45, "lengths_Å": {"H115–C117": 1.09, "C113–H115": 4.11, "Ga112–C117": 4.42}, "bonded_neighbours_Å": {"Ga112": "O98 1.80, O105 1.83, C113 1.92", "C113": "H116 1.09, H114 1.09, H109 1.09, Ga112 1.92", "H115": "C117 1.09", "C117": "H120 1.09, H118 1.09, H119 1.09, H115 1.09"}, "bader_charges_e": {"Ga112": 1.71, "C113": -0.39, "H115": -0.01, "C117": 0.01}, "gap_eV": {"r²SCAN+rVV10": 6.23, "HSE06-D3(BJ)": 7.16}, "dipole_e_Å": 0.03, "other_bonds_since_the_reactants": "O105–Ga112 and H109–C113 formed, and O104–Ga112 and O105–H109 parted"}, {"state": "the surface after the step", "is": "a minimum", "stiff_vibrations_per_cm": [1447, 1450, 3053, 3136, 3163, 3737], "bonded_neighbours_Å": {"Ga112": "O98 1.80, O105 1.83, C113 1.92", "C113": "H116 1.09, H114 1.09, H109 1.09, Ga112 1.92"}, "bader_charges_e": {"Ga112": 1.71, "C113": -0.38}, "gap_eV": {"r²SCAN+rVV10": 6.22, "HSE06-D3(BJ)": 7.15}, "band_edges_from_the_vacuum_eV": {"r²SCAN+rVV10": {"highest_filled": -7.78, "lowest_empty": -1.56}, "HSE06-D3(BJ)": {"highest_filled": -8.51, "lowest_empty": -1.36}}, "dipole_e_Å": 0.04, "other_bonds_since_the_reactants": "O105–Ga112 and H109–C113 formed, and O104–Ga112 and O105–H109 parted"}, {"state": "the leaving gas", "is": "a molecule of CH₄", "lengths_Å": {"H115–C117": 1.09}, "bonded_neighbours_Å": {"H115": "C117 1.09", "C117": "H120 1.09, H115 1.09, H118 1.09, H119 1.09"}, "bader_charges_e": {"H115": 0.0, "C117": 0.02}, "homo_lumo_gap_eV": {"r²SCAN+rVV10": 9.74, "HSE06-D3(BJ)": 10.18}}]}, "structures": {"about": "Positions in Å of the reacting groups and the atoms that hold them, with the vacuum along +z. The slab is periodic in its plane, so two bonded atoms may be printed a cell apart. The minima and saddles are r²SCAN+rVV10's.", "the path's start": "O98 1.46 11.50 13.80; O104 4.64 11.41 14.08; O105 0.87 14.64 14.10; H109 1.19 13.73 14.18; Ga112 2.71 11.35 15.19; C113 2.91 13.08 16.07; H114 3.26 13.84 15.37; H115 3.65 12.99 16.87; H116 1.98 13.43 16.51; C117 2.83 9.52 15.84; H118 1.99 9.32 16.50; H119 2.80 8.81 15.01; H120 3.75 9.35 16.41", "the saddle": "O98 1.51 11.17 13.90; O104 4.59 11.51 14.09; O105 0.91 14.88 14.23; H109 1.61 14.47 14.79; Ga112 2.70 12.04 14.93; C113 3.08 13.50 16.05; H114 3.66 14.36 15.70; H115 3.36 12.00 16.61; H116 2.22 13.81 16.65; C117 3.13 10.65 16.66; H118 2.28 10.51 17.32; H119 3.07 9.86 15.89; H120 4.05 10.45 17.21", "the path's end": "O98 1.28 11.48 13.78; O104 4.87 11.48 14.17; O105 1.16 14.46 14.03; H109 2.47 13.53 16.88; Ga112 2.06 12.94 14.50; C113 3.06 13.00 16.13; H114 4.00 13.54 15.97; H115 3.57 8.92 16.35; H116 3.29 11.99 16.47; C117 2.60 8.78 15.88; H118 1.82 8.80 16.64; H119 2.42 9.57 15.16; H120 2.60 7.82 15.37"}, "notes_on_the_results": {"doubts": ["By the path's end, H109–C113 formed, and O105–H109 parted too. The equation doesn't show that, and the energies include it.", "Another proposed path, which might be lower, came to nothing in DFT. It reacted in another way first."]}, "run_times": ["search for the lowest product with the learned potential PET-MAD and D3(BJ), 2 runs (120 to 125 atoms): 391 to 771 s each on 16 vCPUs (AMD EPYC, Intel Xeon).", "first guesses at the step's saddles with the learned potential PET-MAD and D3(BJ), 2 runs (120 to 125 atoms): 512 to 632 s each on 16 vCPUs (AMD EPYC).", "relaxations with a learned potential, and not DFT, 2 runs (115 to 120 atoms): 6 to 31 s each on one shared H100.", "checks of the proposed structures with the learned potential PET-MAD and D3(BJ), 3 runs (120 to 125 atoms): 53 to 182 s each on 8 vCPUs (AMD EPYC, Intel Xeon).", "r²SCAN+rVV10 relaxation in our DFT code, with the learned potential PET-MAD choosing the steps, 11 runs (112 to 120 atoms): 25 to 535 s each on 16 vCPUs (AMD EPYC, Intel Xeon).", "r²SCAN+rVV10 single point in our DFT code, with a search for lower electronic states, 15 runs (112 to 120 atoms): 40 to 420 s each on 16 vCPUs (AMD EPYC, Intel Xeon).", "r²SCAN+rVV10 relaxation of a molecule in our DFT code, with the learned potential PET-MAD choosing the steps, 3 runs (5 to 13 atoms): 15 to 44 s each on 8 vCPUs (AMD EPYC).", "r²SCAN+rVV10 single point of a molecule in our DFT code, with a search for lower electronic states, 3 runs (5 to 13 atoms): 17 to 37 s each on 8 vCPUs (AMD EPYC).", "search for the step's paths with the learned potential PET-MAD and D3(BJ) (120 atoms): 4,208 s on 16 vCPUs (Intel Xeon).", "searches for saddles and their ends with a learned potential, and not DFT, 3 runs (120 atoms): 12 to 206 s each on one shared H100.", "turning groups about their bonds, with no energies: 2 s on 4 vCPUs (Intel Xeon).", "r²SCAN+rVV10 search for saddles and their ends in our DFT code, with the learned potential PET-MAD choosing the steps (120 atoms): 5,522 s on 16 vCPUs (AMD EPYC).", "rev-vdW-DF2 single point of a molecule in our DFT code, with a search for lower electronic states (5 atoms): 19 s on 8 vCPUs (AMD EPYC).", "RPBE single point of a molecule in our DFT code, with a search for lower electronic states (5 atoms): 10 s on 8 vCPUs (AMD EPYC).", "HSE06-D3(BJ) single point of a molecule in our DFT code, with a search for lower electronic states (5 atoms): 17 s on 8 vCPUs (AMD EPYC).", "ωB97M-V single point of a molecule in our DFT code, with a search for lower electronic states (5 atoms): 50 s on 8 vCPUs (AMD EPYC).", "rev-vdW-DF2 single point in our DFT code, with a search for lower electronic states (120 atoms): 54 s on 16 vCPUs (AMD EPYC).", "RPBE single point in our DFT code, with a search for lower electronic states (120 atoms): 27 s on 16 vCPUs (AMD EPYC).", "HSE06-D3(BJ) single point in our DFT code, with a search for lower electronic states (120 atoms): 25 s on one H200.", "ωB97M-V single point in our DFT code, with a search for lower electronic states (120 atoms): 28 s on one H200.", "rev-vdW-DF2 single points on 3 structures in our DFT code, with a search for lower electronic states (120 atoms): 182 s on 16 vCPUs (AMD EPYC).", "RPBE single points on 3 structures in our DFT code, with a search for lower electronic states (120 atoms): 116 s on 16 vCPUs (AMD EPYC).", "HSE06-D3(BJ) single points on 3 structures in our DFT code, with a search for lower electronic states (120 atoms): 1,446 s on 16 vCPUs (Intel Xeon).", "ωB97M-V single points on 3 structures in our DFT code, with a search for lower electronic states (120 atoms): 2,269 s on 16 vCPUs (Intel Xeon).", "r²SCAN+rVV10 force constants by finite differences in our DFT code, 4 runs (115 to 120 atoms): 587 to 1,322 s each on 16 vCPUs (AMD EPYC, Intel Xeon).", "r²SCAN+rVV10 force constants by finite differences in our DFT code (5 atoms): 90 s on 8 vCPUs (AMD EPYC).", "single points of a molecule or a capped cluster in HSE06-D3(BJ), ωB97M-V, r²SCAN+rVV10, in a triple-zeta basis, in our DFT code, 5 runs (5 to 23 atoms): 6 to 18 s each on 8 vCPUs (AMD EPYC, AMD EPYC 9755).", "CCSD(T) of a molecule or a capped cluster in a triple-zeta basis, with MP2 in a quadruple-zeta one, in our DFT code, 4 runs (18 to 23 atoms): 54 to 404 s each on 16 vCPUs (AMD EPYC, Intel Xeon).", "CCSD(T) of a molecule or a capped cluster in a triple-zeta basis, with MP2 in a quadruple-zeta one, in our DFT code (5 atoms): 5 s on 8 vCPUs (AMD EPYC)."]}